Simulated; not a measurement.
{"formula": "FePO4·H2O", "space_group": "C2/c", "property": "magnetic ordering temperature, exchange couplings and magnons", "method": {"name": "r²SCAN+U (U = 2.5 eV on Fe) fit to collinear orders' energies, with a classical Monte Carlo", "program": "The DFT code and UppASD 6.0.2", "known_error": "On oxides and fluorides with a U it was mostly too low, and came within a quarter of the measured ordering temperature for 7 of 9 in our first test but only 1 of 11 in a second, where it gave 0.1 to 2 times the measured one, and it was far too high for a ferromagnetic iodide."}, "notes": ["The couplings are from the energies of collinear orders, with the relaxed crystal held. 16 runs were made, in cells of up to 36 atoms. The k-meshes have 30 to 63 points.", "The magnons are from linear spin-wave theory without anisotropy.", "The Curie–Weiss temperature is much rougher than an ordering temperature, and can have the wrong sign where couplings compete.", "A coupling's neighbours are the number of such pairs that an atom of its first site has, on average.", "With the same couplings, quantum spins S would have mean-field and Curie–Weiss temperatures (S + 1)/S times as large as these classical ones.", "With a U the couplings and magnons may still be too strong. Classical spins order too low, which can hide that in the temperature.", "The remaining notes are on the crystal's structure and ground state.", "In our tests on oxides, the gap in r²SCAN with a U missed measured ones by 0.5 eV on average, and was about as often too wide as too narrow.", "r²SCAN+U can choose the wrong magnetic order, or give one to a crystal that really has none."], "structure": {"cell": {"a": 6.66, "b": 7.822, "c": 7.408, "beta": 114.51}, "sites": [["Fe", "4c", 0.25, 0.25, 0], ["H", "8f", 0.0928, 0.0395, 0.7034], ["P", "4e", 0, 0.42, 0.25], ["O", "4e", 0, 0.8857, 0.25], ["O", "8f", 0.0281, 0.3091, 0.0924], ["O", "8f", 0.2075, 0.4657, 0.8458]], "relaxed_in": "r²SCAN+U (U = 2.5 eV on Fe)", "starting_structure": "a calculated one from the Materials Project"}, "values": {"neel_temperature_K": 33, "mean_field_temperature_K": 63, "curie_weiss_temperature_K": -107, "model_keeps_the_order": true, "magnon_bandwidth_meV": 8.8, "fastest_magnon_speed_km_per_s": 4.0, "slowest_magnon_speed_km_per_s": 1.0, "mean_spins_with_what_they_induce_μB": {"Fe": 5.0}, "chief_couplings": [{"pair": "Fe–Fe", "distance_Å": 3.82, "neighbours": 2, "spins": "opposed", "J_meV": -5.78}, {"pair": "Fe–Fe", "distance_Å": 5.14, "neighbours": 2, "spins": "opposed", "J_meV": -3.08}, {"pair": "Fe–Fe", "distance_Å": 5.14, "neighbours": 2, "spins": "opposed", "J_meV": -0.21}, {"pair": "Fe–Fe", "distance_Å": 5.39, "neighbours": 4, "spins": "parallel", "J_meV": -1.44}, {"pair": "Fe–Fe", "distance_Å": 5.92, "neighbours": 2, "spins": "opposed", "J_meV": -1.9}]}, "ground_state": {"method": "r²SCAN+U", "program": "dft", "energy_above_hull_meV_per_atom": 0, "magnetic_order": "antiferromagnetic"}, "notes_on_the_results": {"notes": ["They are fitted to E = −Σ J e·e over pairs of unit vectors, so a positive J favours parallel spins. There are 7 couplings, out to 7.4 Å, which take in those of longer bonds. Of the couplings, 2 are too small to tell from none, and taken as none. The fit has no separate term for one bond within that reach. The fit misses the energies by 0.06 meV per spin, where those energies span 22 meV per spin.", "All of one atom's couplings add up to: Fe +16.2 meV. In such a sum each counts as positive where it favours this order. In the model, parallel spins lie 22 meV per spin above this order, with the structure held.", "In the model this order is stable against every small turn, so no spiral, canting or other order lies lower."]}, "run_times": {"this_property": ["r²SCAN+U single point, 15 runs (spin-polarised): from 8 s (18 atoms, 63 k-points) to 16 s (36 atoms, 36 k-points) on 16 vCPUs (AMD EPYC), summing to 2.8 min.", "r²SCAN+U single point (18 atoms, 63 k-points, spin-polarised): 15 s on 4 vCPUs (AMD EPYC).", "UppASD, classical Heisenberg Monte Carlo temperature scan with the model's ground state and spin waves (4 spins and 24 couplings per cell, supercells of some thousands of spins): 27 s on 16 vCPUs (AMD EPYC).", "Together these used 53 vCPU-minutes."]}}